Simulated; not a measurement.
{"formula": "Zr2Zn3", "space_group": "Cmcm", "property": "electric field gradients and quadrupole couplings", "method": {"name": "r²SCAN", "program": "dft", "known_error": "In our tests on 74 crystals, none a known magnet or with a U, 83 quadrupole couplings lay typically 10% from the measured ones, but small ones can be far off, and in four salts with nearly degenerate d orbitals Fe's Mössbauer splittings were mostly 1.6 to 3 times too large."}, "notes": ["The gradients are for atoms at rest. Vzz is the tensor's principal value of largest size. A coupling is the size of eQVzz/h, for the isotope's tabulated quadrupole moment Q (Stone, IAEA, INDC(NDS)-0833, 2021). A site's number counts its element's sites in the structure's order.", "The gradients are those of the magnetic state, whose order, uneven filling of the orbitals or slight distortion can give a site a gradient or an asymmetry that the structure's symmetry forbids. Where it makes a site's atoms differ, the largest is given. An NQR line leaves out the hyperfine field of that order, which would split it."], "caution": "Some of these results are doubtful; see the notes after them.", "structure": {"cell": {"a": 3.258, "b": 25.723, "c": 4.236}, "sites": [["Zr", "4c", 0, 0.073, 0.25], ["Zr", "4c", 0, 0.7861, 0.25], ["Zn", "4c", 0, 0.3808, 0.25], ["Zn", "4c", 0, 0.4764, 0.25], ["Zn", "4c", 0, 0.6718, 0.25]], "relaxed_in": "r²SCAN", "starting_structure": "a calculated one from the Alexandria database"}, "values": {"sites": {"Zr1": {"Vzz_1e21_V_per_m2": -11.7, "asymmetry": 0.13, "isotope": "91Zr", "quadrupole_coupling_size_MHz": 49.9, "highest_NQR_line_MHz": 14.9}, "Zr2": {"Vzz_1e21_V_per_m2": -5.03, "asymmetry": 0.62, "isotope": "91Zr", "quadrupole_coupling_size_MHz": 21.4, "highest_NQR_line_MHz": 6.03}, "Zn1": {"Vzz_1e21_V_per_m2": 4.57, "asymmetry": 0.01, "Vzz_axis": "along a", "isotope": "67Zn", "quadrupole_coupling_size_MHz": 13.5, "highest_NQR_line_MHz": 4.04}, "Zn2": {"Vzz_1e21_V_per_m2": 6.0, "asymmetry": 0.07, "Vzz_axis": "along a", "isotope": "67Zn", "quadrupole_coupling_size_MHz": 17.7, "highest_NQR_line_MHz": 5.3}, "Zn3": {"Vzz_1e21_V_per_m2": 6.39, "asymmetry": 0.19, "Vzz_axis": "along a", "isotope": "67Zn", "quadrupole_coupling_size_MHz": 18.8, "highest_NQR_line_MHz": 5.61}}}, "ground_state": {"method": "r²SCAN", "program": "dft", "energy_above_hull_meV_per_atom": 44, "magnetic_order": "antiferromagnetic", "kind_of_order_is_decided_in_this_method": false}, "notes_on_the_results": {"notes": ["At Zr1 and Zr2, a coarser mesh of k-points may change the gradient by up to a quarter, or by 0.04 × 10²¹ V/m² where it is small.", "The remaining notes are on the crystal's structure and ground state.", "Another structure of this formula, one from Alexandria in space group P4/mbm, lies 15 meV per atom below the crystal.", "The magnetic order is undecided, since the lowest states are too close to rank with confidence. DFT often gives a metal weak moments that the real one lacks, so this one's may not be real."]}, "run_times": {"this_property": ["r²SCAN single point with electric field gradients, 2 runs (20 atoms, spin-polarised): 86 s (324 k-points) and 2.1 min (528 k-points) on 16 vCPUs (Intel Xeon)."]}}